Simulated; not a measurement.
{"material": "amorphous Si₇₆Al₂₄ oxynitride with 13% N", "family": "silicate glasses and oxynitrides", "design": {"base": "Si", "second": "Al", "second_percent": 24, "third": null, "third_percent": 0, "fourth": null, "fourth_percent": 0, "nitrogen": 13}, "nominal_atomic_percent": {"Al": 8.68, "N": 8.3, "O": 55.54, "Si": 27.48}, "method": "One cell of this glass, which learned potentials quenched from the melt and DFT then relaxed. One cell's values scatter about the glass's. Springs kept the hot anions from pairing. So fast a quench leaves more disorder than a real glass has, and the composition may really crystallise or unmix. VASP then calculated the cells in r²SCAN+rVV10 at one k-point, without spin. A cell counts as relaxed if no force is over 0.15 eV/Å. A learned potential proposes how the ions follow a strain or a field, and directions in which it slides are pinned. That can leave one cell's modulus a fifth too high. The moduli are Voigt's averages, an upper bound. Neighbours are counted within 1.32 times the cation's usual distance to its three nearest anions, and their means are over the cations. The mean bond length averages each kind of bond's median. The formation energy is from the elements' crystals and molecules, whose runs had their own cutoff and k-meshes, with no correction. The electrons' responses are plain r²SCAN's. The spectrum is of independent electrons on a finer mesh, with the empty bands raised by HSE06's shift. Tauc's line is fitted where α is 30,000 to 200,000 per cm, and no gap is given where it ends well below the cells' lowest transitions. The index is at 633 nm, from ε∞ in a finite field, with that spectrum's dispersion.", "check_against_measurements": {"summary": "Against measurements on dense films and bulk glasses of oxides and oxynitrides, this method's mean error, and its root-mean-square error in a change, were: density 1% low and 5% (45 cases); Young's modulus 18% low and 21% (29 cases); index 1% high and 3% (34 cases); dielectric constant κ 3% low and 37% (76 cases); Tauc gap 13% low and 23% (31 cases, and 1 with no value). Over amorphous materials of all sorts, they were 1% high and 2% for 50 bond lengths, and 1% high and 13% for 53 coordination numbers. No formation energy or thermal conductivity was compared.", "properties": {"density": {"bar": "met", "least_change_taken_as_resolved": "12%"}, "Young's modulus": {"bar": "missed, with an error in a change of 21% (23% among films), against a bar of 11% and 64% for predicting no change", "least_change_taken_as_resolved": "26%"}, "refractive index": {"bar": "missed, with an error in a change of 4.1% among films, against a bar of 3.5% and 19% for predicting no change", "least_change_taken_as_resolved": "7%"}, "dielectric constant κ": {"bar": "missed, with an error in a change of 37% (45% among films), against a bar of 15% and 90% for predicting no change", "least_change_taken_as_resolved": "57%"}, "Tauc gap": {"bar": "missed, with an error in a change of 23%, against a bar of 9% and 39% for predicting no change", "least_change_taken_as_resolved": "26%"}, "mean bond length": {"bar": "missed, with an error in a change of 2.7% among films, against a bar of 2% and 22% for predicting no change", "least_change_taken_as_resolved": "4%"}, "mean coordination number": {"bar": "missed, with an error in a change of 13% (15% among films), against a bar of 10% and 69% for predicting no change", "least_change_taken_as_resolved": "17%"}}}, "atoms_in_the_cell": {"Al": 9, "N": 9, "O": 56, "Si": 28}, "density_g_per_cm3": 2.538, "youngs_modulus_gpa": 97.519, "mean_coordination": 4.027, "mean_bond_length_angstrom": 1.678, "formation_energy_ev_per_atom": -2.684, "static_dielectric_constant": 5.106, "refractive_index": 1.588, "tauc_gap_ev": 5.968, "bulk_modulus_gpa": 49.585, "shear_modulus_gpa": 41.596, "electronic_dielectric_constant": 2.484, "hse06_gap_between_levels_at_gamma_ev": 5.347, "failures": [], "structure_from_the_learned_potential": {"cubic_cell_side_angstrom": 11.06, "positions_angstrom": {"Al": [[5.353, 0.951, 2.85], [8.485, 7.9, 2.474], [2.273, 10.563, 2.78], [6.369, 4.07, 3.323], [10.468, 5.869, 6.125], [10.458, 1.842, 2.433], [8.994, 5.372, 10.434], [6.14, 1.092, 7.2], [3.824, 5.0, 5.001]], "N": [[6.627, 10.4, 7.572], [8.223, 3.992, 9.447], [2.037, 8.683, 3.054], [1.168, 5.743, 2.099], [8.915, 9.706, 2.6], [1.306, 1.289, 3.247], [2.594, 3.893, 3.739], [0.546, 2.886, 1.349], [2.673, 6.335, 4.507]], "O": [[9.309, 10.615, 7.533], [3.581, 8.645, 5.499], [1.934, 8.861, 7.456], [1.889, 6.386, 8.524], [7.227, 5.951, 7.748], [9.866, 4.74, 0.855], [7.207, 5.974, 10.32], [9.755, 0.783, 1.29], [4.239, 4.346, 6.494], [10.643, 1.834, 7.631], [0.788, 2.755, 5.516], [0.46, 8.481, 9.375], [6.548, 8.396, 9.586], [11.017, 7.27, 6.958], [8.774, 6.078, 5.678], [9.787, 6.849, 10.195], [7.241, 3.057, 4.383], [4.148, 5.097, 1.747], [5.48, 4.37, 8.856], [5.36, 7.147, 0.575], [5.418, 5.348, 4.126], [7.49, 4.681, 2.148], [7.882, 7.837, 0.839], [5.141, 0.7, 1.179], [1.115, 4.821, 10.517], [9.321, 3.014, 5.83], [4.895, 2.112, 7.855], [8.211, 8.274, 7.013], [5.055, 2.896, 2.919], [4.449, 8.897, 8.095], [5.593, 0.965, 5.514], [0.287, 8.051, 0.949], [9.469, 6.432, 2.728], [2.867, 7.403, 0.911], [2.086, 0.204, 1.155], [4.646, 7.775, 3.479], [9.692, 9.57, 10.903], [2.887, 3.854, 8.654], [3.914, 0.078, 3.701], [6.914, 0.417, 3.241], [7.175, 7.397, 3.425], [8.17, 10.251, 5.236], [10.83, 4.539, 7.262], [3.125, 2.649, 1.273], [3.45, 10.848, 6.57], [7.778, 1.796, 7.859], [5.343, 10.679, 9.889], [3.632, 5.597, 10.322], [9.58, 3.527, 3.152], [6.194, 7.16, 5.755], [9.194, 1.36, 9.71], [3.161, 1.929, 5.282], [0.195, 5.27, 4.655], [6.643, 1.881, 10.38], [9.277, 1.209, 3.865], [7.482, 10.728, 0.426]], "Si": [[4.005, 6.316, 0.631], [10.737, 3.102, 6.626], [9.056, 4.961, 2.352], [6.921, 5.006, 8.971], [3.148, 7.908, 4.141], [1.793, 1.744, 1.553], [4.055, 0.607, 5.332], [5.765, 9.574, 8.776], [6.145, 0.441, 11.036], [7.641, 6.857, 6.483], [3.368, 9.274, 6.958], [1.005, 7.696, 8.068], [10.529, 8.224, 10.6], [6.742, 7.477, 10.889], [1.891, 2.397, 4.443], [9.356, 1.023, 8.128], [2.334, 5.161, 9.457], [4.347, 3.615, 7.927], [5.883, 7.01, 4.172], [1.524, 7.513, 1.793], [8.273, 10.804, 3.721], [8.036, 9.847, 6.812], [7.904, 2.356, 9.52], [8.765, 2.712, 4.396], [8.982, 10.454, 1.015], [3.694, 3.677, 2.346], [0.551, 4.533, 0.945], [1.494, 5.375, 3.759]]}}, "structure_relaxed_by_dft": {"cubic_cell_side_angstrom": 11.03, "positions_angstrom": {"Al": [[5.344, 0.958, 2.862], [8.482, 7.885, 2.472], [2.263, 10.541, 2.766], [6.349, 4.063, 3.311], [10.425, 5.84, 6.115], [10.433, 1.851, 2.43], [8.974, 5.353, 10.4], [6.131, 1.082, 7.173], [3.818, 4.987, 4.99]], "N": [[6.603, 10.36, 7.544], [8.211, 3.974, 9.425], [2.014, 8.668, 3.053], [1.159, 5.729, 2.095], [8.911, 9.688, 2.591], [1.313, 1.284, 3.222], [2.59, 3.883, 3.725], [0.542, 2.88, 1.327], [2.669, 6.32, 4.499]], "O": [[9.298, 10.552, 7.532], [3.598, 8.623, 5.482], [1.915, 8.845, 7.405], [1.884, 6.374, 8.47], [7.185, 5.93, 7.74], [9.834, 4.736, 0.852], [7.189, 5.949, 10.308], [9.691, 0.817, 1.289], [4.248, 4.327, 6.476], [10.63, 1.807, 7.62], [0.772, 2.734, 5.492], [0.468, 8.464, 9.349], [6.555, 8.368, 9.549], [10.964, 7.255, 6.928], [8.729, 6.022, 5.666], [9.753, 6.834, 10.139], [7.22, 3.062, 4.378], [4.139, 5.091, 1.725], [5.462, 4.331, 8.853], [5.349, 7.155, 0.575], [5.405, 5.342, 4.108], [7.47, 4.662, 2.131], [7.885, 7.817, 0.839], [5.114, 0.708, 1.193], [1.112, 4.831, 10.479], [9.286, 3.007, 5.839], [4.88, 2.083, 7.833], [8.194, 8.231, 6.989], [5.038, 2.887, 2.917], [4.433, 8.847, 8.086], [5.592, 0.973, 5.481], [0.26, 8.026, 0.948], [9.452, 6.418, 2.746], [2.844, 7.389, 0.904], [2.08, 0.191, 1.131], [4.629, 7.762, 3.447], [9.662, 9.568, 10.856], [2.871, 3.836, 8.628], [3.9, 0.073, 3.693], [6.916, 0.433, 3.223], [7.166, 7.403, 3.426], [8.152, 10.235, 5.232], [10.814, 4.522, 7.255], [3.12, 2.649, 1.252], [3.464, 10.818, 6.572], [7.769, 1.77, 7.842], [5.312, 10.643, 9.867], [3.631, 5.614, 10.267], [9.567, 3.522, 3.15], [6.16, 7.143, 5.742], [9.179, 1.343, 9.704], [3.149, 1.921, 5.276], [0.19, 5.257, 4.651], [6.621, 1.879, 10.364], [9.271, 1.212, 3.87], [7.441, 10.682, 0.421]], "Si": [[3.995, 6.317, 0.62], [10.712, 3.08, 6.623], [9.036, 4.951, 2.349], [6.898, 4.978, 8.961], [3.136, 7.893, 4.127], [1.789, 1.737, 1.518], [4.05, 0.604, 5.323], [5.749, 9.541, 8.755], [6.107, 0.441, 11.015], [7.603, 6.82, 6.469], [3.366, 9.242, 6.943], [0.991, 7.683, 8.031], [10.488, 8.21, 10.562], [6.738, 7.461, 10.863], [1.885, 2.387, 4.424], [9.348, 0.992, 8.124], [2.33, 5.157, 9.416], [4.335, 3.589, 7.908], [5.864, 7.004, 4.152], [1.504, 7.502, 1.794], [8.267, 10.781, 3.715], [8.017, 9.804, 6.799], [7.89, 2.341, 9.504], [8.745, 2.71, 4.397], [8.948, 10.441, 1.006], [3.682, 3.674, 2.333], [0.553, 4.525, 0.938], [1.488, 5.366, 3.752]]}}, "run_times": ["melt and quench on the learned potential PET-MAD-S 1.6 (with VASP's single points, to correct its pressure), 6 runs (97 to 102 atoms): 6,839 to 7,556 s each on 4 vCPUs (AMD EPYC).", "r²SCAN+rVV10 relaxation in VASP, 6 runs (97 to 102 atoms): 289 to 490 s each on 16 vCPUs (AMD EPYC).", "r²SCAN response to a field in VASP, 4 runs (97 to 102 atoms): 682 to 2,407 s each on 16 vCPUs (AMD EPYC, Intel Xeon).", "r²SCAN response to a field in VASP (again, by damped steps, as the Born charges had missed their sum rule), 2 runs (97 to 102 atoms): 2,057 to 2,524 s each on 16 vCPUs (AMD EPYC).", "r²SCAN+rVV10 force constants in VASP, 4 runs (97 to 102 atoms): 341 to 771 s each on 16 vCPUs (AMD EPYC, Intel Xeon).", "r²SCAN+rVV10 elastic constants in VASP, 6 runs (97 to 102 atoms): 564 to 1,112 s each on 16 vCPUs (AMD EPYC, Intel Xeon).", "HSE06 levels in VASP, 4 runs (97 to 102 atoms): 85 to 241 s each on 16 vCPUs (AMD EPYC, Intel Xeon).", "r²SCAN optical spectrum in VASP, 4 runs (97 to 102 atoms): 500 to 699 s each on 16 vCPUs (AMD EPYC)."]}